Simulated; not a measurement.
{"formula": "Sr3Sb", "space_group": "Pnma", "property": "electric field gradients and quadrupole couplings", "method": {"name": "r²SCAN+rVV10", "program": "dft", "known_error": "In our tests on 74 crystals, none a known magnet or with a U, 83 quadrupole couplings lay typically 10% from the measured ones, but small ones can be far off, and in four salts with nearly degenerate d orbitals Fe's Mössbauer splittings were mostly 1.6 to 3 times too large."}, "notes": ["The gradients are for atoms at rest. Vzz is the tensor's principal value of largest size. A coupling is the size of eQVzz/h, for the isotope's tabulated quadrupole moment Q (Stone, IAEA, INDC(NDS)-0833, 2021). A site's number counts its element's sites in the structure's order.", "Spin–orbit coupling is left out, which can move the gradients at and beside Sb. In our tests it moved some heavy elements' by next to nothing, and Bi's in Bi₂Se₃ by over half.", "The gradients are those of the magnetic state, whose order, uneven filling of the orbitals or slight distortion can give a site a gradient or an asymmetry that the structure's symmetry forbids. Where it makes a site's atoms differ, the largest is given. An NQR line leaves out the hyperfine field of that order, which would split it."], "caution": "Some of these results are doubtful; see the notes after them.", "values": {"sites": {"Sr1": {"Vzz_1e21_V_per_m2": -4.71, "asymmetry": 0.29, "isotope": "87Sr", "quadrupole_coupling_size_MHz": 34.7, "highest_NQR_line_MHz": 5.75}, "Sr2": {"Vzz_1e21_V_per_m2": 3.07, "asymmetry": 0.64, "isotope": "87Sr", "quadrupole_coupling_size_MHz": 22.6, "highest_NQR_line_MHz": 3.65}, "Sb": {"Vzz_1e21_V_per_m2": -8.06, "asymmetry": 0.03, "Vzz_axis": "at 32° to its shortest bond (to Sr)", "isotope": "121Sb", "quadrupole_coupling_size_MHz": 106, "highest_NQR_line_MHz": 31.7}}}, "structure": {"cell": {"a": 8.596, "b": 10.896, "c": 7.316}, "sites": [["Sr", "4c", 0.0332, 0.25, 0.141], ["Sr", "8d", 0.1738, 0.0593, 0.6595], ["Sb", "4c", 0.378, 0.25, 0.9296]], "relaxed_in": "r²SCAN+rVV10", "starting_structure": "a calculated one from the Alexandria database"}, "ground_state": {"method": "r²SCAN+rVV10", "program": "dft", "energy_above_hull_meV_per_atom": 75, "magnetic_order": "ferromagnetic", "kind_of_order_is_decided_in_this_method": false}, "notes_on_the_results": {"notes": ["Among the atoms of Sb, Vzz lies along 2 different directions.", "By Löwdin's projections, Sb's p orbital along the axis of Vzz holds 1.38 electrons, and the two across it 1.32 each on average. These counts move charge from anions to cations, so they compare only between sites with like neighbours, and to about 0.03 electron. In our tests an imbalance of under 0.2 electron followed the gradient poorly.", "At Sr1 and Sr2, a coarser mesh of k-points may change the gradient by up to a quarter, or by 0.04 × 10²¹ V/m² where it is small.", "The remaining notes are on the crystal's structure and ground state.", "DFT often gives a metal weak moments that the real one lacks, so this one's may not be real."]}, "run_times": {"this_property": ["r²SCAN+rVV10 single point with electric field gradients, 2 runs (16 atoms, spin-polarised): 1.9 min (144 k-points) and 3.2 min (300 k-points) on 16 vCPUs (Intel Xeon).", "r²SCAN+rVV10 single point (16 atoms, 144 k-points, spin-polarised): 2.6 min on 16 vCPUs (Intel Xeon).", "Together these used 2.1 vCPU-hours."]}}